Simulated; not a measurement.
{"formula": "LaP", "space_group": "P6_3/mmc", "property": "relaxed structure and formation energy", "method": {"name": "r²SCAN+rVV10", "program": "dft"}, "notes": ["A learned potential took the relaxation's first steps, and DFT finished it. No distortion of lower symmetry was looked for, except any that an order of spins or orbitals brings, so the crystal may be unstable against one.", "The hull is built from a list of measured and predicted phases of these elements, in the same method. Most of those were relaxed by a learned potential and then loosely by DFT, which in a few left the potential's cell as it was.", "The states at the Fermi level are averaged over about 0.1 eV.", "The formation energy is relative to double hcp La and black P (measured enthalpies usually start from red P or else from white P, which lies higher)."], "values": {"formation_energy_eV_per_atom": -1.708, "energy_above_hull_meV_per_atom": 111, "cohesive_energy_eV_per_atom": 5.6, "band_gap_eV": 0.0, "states_at_fermi_level_per_eV_per_atom": 0.07, "unenhanced_sommerfeld_coefficient_mJ_per_K2_per_mol_of_atoms": 0.16, "density_g_per_cm3": 5.17, "volume_Å3_per_atom": 27.26, "magnetic_order": "none", "dimensions_of_bonding": 3, "is_polar": false, "nearest_neighbours_Å": {"La–P": 3.01}, "neighbours": {"La": "6 P at 3.01 Å [LaP₆ trigonal prism]", "P": "6 La at 3.01 Å"}, "lowest_mixture_of_other_formulas": [{"formula": "La6P5", "space_group": "C2/m", "share_of_atoms": 0.786, "formation_energy_eV_per_atom": -1.663, "structure_is_from": "Alexandria"}, {"formula": "LaP2", "space_group": "Cc", "share_of_atoms": 0.214, "formation_energy_eV_per_atom": -1.285, "structure_is_from": "the Materials Project"}], "energy_above_that_mixture_meV_per_atom": -126}, "measured": ["Measured on LaP (Fm-3m): Sommerfeld coefficient 0.4 mJ/(K²·mol of atoms) (specific heat).", "Measured on LaP (Fm-3m): cohesive energy 1050 kJ/mol (heats of formation).", "Measured on LaP (Fm-3m): density 5.22 g/cm³.", "Measured on LaP (NaCl type, Fm-3m): formation enthalpy -72.2 kcal/mol.", "Measured on LaP (Fm-3m): volume 27.34 Å³/atom (diffraction).", "Measured on LaP (Fm-3m): volume 27.18 Å³/atom (diffraction)."], "structure": {"cell": {"a": 4.159, "c": 7.28}, "sites": [["La", "2c", "1/3", "2/3", 0.25], ["P", "2a", 0, 0, 0]], "relaxed_in": "r²SCAN+rVV10", "before_relaxation": {"source": "a calculated one from the Alexandria database", "space_group": "P6_3/mmc", "cell": {"a": 4.169, "c": 7.257}, "sites": [["La", "2c", "1/3", "2/3", 0.25], ["P", "2a", 0, 0, 0]]}}, "notes_on_the_results": {"notes": ["Through its 6 P, La shares edges with 12 La, and corners with 6 La (La–P–La 180°).", "The crystal lies 111 meV per atom above another structure of this formula, a measured one (COD 1538844) in space group Fm-3m. That structure has a formation energy of −1.819 eV per atom and 27.7 Å³ per atom, and is listed with 2 atoms in its primitive cell. On its own mesh of k-points, that structure's gap is 0.1 eV in r²SCAN+rVV10 (a full calculation, which looks between those k-points, may find it up to 1 eV narrower, or closed).", "No lower state came from starting with parallel spins.", "It has no gap, as the valence and conduction bands overlap, by at least 0.35 eV."], "on_the_method": {"known_error": "On compounds with a large volume per atom in our tests, it missed measured formation enthalpies by 0.06 eV per atom and volumes by 1.7% on average. Its competing phases and elements may have used any of our builds. Put on one zero, their energies agreed within 0.13 meV per atom in nine of ten, but about one magnetic run in fifty ended in another state."}}, "run_times": {"relaxation_and_ground_state": ["The learned potential PET-MAD, first guess at the structure, which DFT may not use (4 atoms): 12 s on 4 vCPUs (Intel Xeon).", "r²SCAN+rVV10 single point, 4 runs (4 atoms): from 8 s (144 k-points, spin-polarised) to 11 s (405 k-points, spin-polarised, light settings) on 4 vCPUs (Intel Xeon), summing to 37 s.", "r²SCAN+rVV10 relaxation (4 atoms, 405 k-points, 5 steps): 16 s on 4 vCPUs (Intel Xeon).", "r²SCAN+rVV10 relaxation (4 atoms, 2,304 k-points, 4 steps): 5 s on 16 vCPUs (AMD EPYC).", "r²SCAN+rVV10 single point with band energies, 2 runs (4 atoms, 600 k-points): 11 s (bands at 18 k-points) and 15 s (bands at 168 k-points) on 4 vCPUs (Intel Xeon).", "r²SCAN+rVV10 single point with band energies (4 atoms, 600 k-points, bands at 540 k-points): 9 s on 16 vCPUs (Intel Xeon).", "Together these used 9.8 vCPU-minutes."]}}